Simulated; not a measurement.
{"film": "amorphous In–Ga–Zn oxide (In:Ga:Zn = 4:1:1)", "defect": "none", "method": "Plane-wave PAW DFT in VASP 6.6.1, with the potentials In_d, Ga_d_GW, Zn, O and H, at 450 eV, in a periodic amorphous cell of about 72 metal atoms, made self-consistent at the one k-point (¼, ¼, ¼). Each run begins with a rough one in PBEsol, which in a charged cell gives a BRMIX warning, as it starts from neutral atoms. Every run is a single point at a structure that r²SCAN relaxed in our DFT code, in a cell that a learned potential had quenched. The O K edge is the absorption of X-rays by one O's 1s electron, in the dipole approximation, as the mean of three polarisations. The cell is made self-consistent, without spin, with a whole 1s electron or half of one taken from that O and from the cell, in the meta-GGA r²SCAN or LAK. With that density held, the empty levels are found at four special k-points. A line's energy is its level, plus the cost in total energy of the whole hole in the same functional, plus one constant for each method, which puts crystalline ZnO's highest peak at 537.6 eV, the median of seven published spectra, which span 1.1 eV. Lines are Gaussians, 1 eV wide at half height, and there are no vibrations or excitations of a second electron. Everything is for 528 to 548 eV. The edge is where the cross-section first reaches 0.25 Mb, the mean energy is weighted by it, and a peak is a maximum that stands out by 3% of the highest. An initial-state shift is the depth of r²SCAN's 1s level with no hole, less the mean in the perfect cell. The O were drawn at random. In, Ga and Zn count as bonded to O within 2.65, 2.35 and 2.5 Å, and to H within 2.45, 2.2 and 2.25, and H to O within 1.3.", "film's_making": "The film is modelled by 7 cubic, periodic and stoichiometric cells of 174 atoms, with no surface and no hydrogen of their own. A learned potential cooled each from a melt, at 10 K/ps from 1,900 to 700 K, at no pressure. 1 more of this film's cells was dropped for beginning to crystallise. r²SCAN relaxed the cells to zero pressure, though a cube keeps a shear stress of about 1 GPa, and aged them: it put a vacancy (neutral, and +2) or a proton at each O, or a hydride beside each metal atom, relaxed, undid that and relaxed again, and kept any form that was over 0.04 eV lower with no O–O or metal–metal bond. A wider search can still find lower ones. A sputtered or ALD film isn't made so, and its structure may differ.", "known_errors": "At three sites in r²SCAN with a whole hole, a 3×3×3 mesh in place of the four k-points changed the cross-section by 1% on average, and moved the edge and peaks by at most 0.1 eV, though a faint peak can come or go. No larger cell was tried, and no second code has repeated a spectrum.", "lab_check": "Six measured peaks of crystalline β-Ga₂O₃, In₂O₃ and Mg(OH)₂ were compared with our nearest ones. On the scale that we had fixed beforehand, from the highest peaks of ZnO and MgO, r²SCAN's with a whole hole were 1.0 eV off on average, or 30% of the peaks' spacing, which misses our bar of 15%. That matched different peaks of MgO, so after seeing the spectra we set the scale here on ZnO alone. On it the miss is 0.5 eV (15%) with a whole hole in either functional, which is no fresh test. Half a hole does as well on the oxides, but gives no separate first peak in the hydroxide. The heights weren't checked, and we found no measured spectrum of a film like these or of a defect.", "series": "O K edges: perfect cells of amorphous In–Ga–Zn oxide (In:Ga:Zn = 4:1:1)", "cell": {"name": "cell 3", "atoms": "In48 Ga12 Zn12 O102", "side_Å": 13.18, "film's_density_g/cm³": 6.37}, "atoms": [{"O": "atom 147", "neighbours_(and_how_many_O_each_metal_has)": "Ga at 1.83 Å (5 O), In at 2.09 Å (6 O), In at 2.18 Å (5 O)", "initial-state_shift_in_r²SCAN_eV": -0.47, "cross-section_in_Mb_at_every_0.5_eV_from_528_eV": {"r²SCAN, whole hole": "0.00 0.00 0.00 0.00 0.01 0.02 0.07 0.15 0.26 0.43 0.66 0.81 0.83 0.75 0.68 0.68 0.72 0.76 0.81 0.90 0.99 0.98 0.84 0.68 0.62 0.62 0.56 0.44 0.36 0.33 0.33 0.30 0.29 0.30 0.32 0.32 0.32 0.30 0.28 0.27 0.28"}, "peaks_in_eV_(and_Mb)": {"r²SCAN, whole hole": "533.8 (0.84), 538.2 (1.01), 545.7 (0.32)", "r²SCAN, half a hole": "534.1 (0.79), 538.2 (1.25)", "LAK, whole hole": "533.8 (0.80), 538.2 (0.99), 545.1 (0.32)"}, "edge_eV": {"r²SCAN, whole hole": 531.97, "r²SCAN, half a hole": 531.95, "LAK, whole hole": 531.96}, "mean_energy_eV": {"r²SCAN, whole hole": 538.47, "r²SCAN, half a hole": 538.81, "LAK, whole hole": 538.46}}, {"O": "atom 118", "neighbours_(and_how_many_O_each_metal_has)": "Ga at 1.90 Å (5 O), In at 2.01 Å (5 O), In at 2.07 Å (6 O)", "initial-state_shift_in_r²SCAN_eV": 0.07, "cross-section_in_Mb_at_every_0.5_eV_from_528_eV": {"r²SCAN, whole hole": "0.00 0.00 0.00 0.00 0.00 0.02 0.07 0.17 0.34 0.54 0.70 0.96 1.08 1.04 0.94 0.71 0.61 0.61 0.66 0.69 0.66 0.59 0.50 0.47 0.46 0.45 0.44 0.44 0.43 0.38 0.34 0.34 0.35 0.35 0.34 0.35 0.37 0.40 0.44 0.45 0.42"}, "peaks_in_eV_(and_Mb)": {"r²SCAN, whole hole": "534.0 (1.08), 537.4 (0.69)", "r²SCAN, half a hole": "534.4 (1.14), 537.7 (0.89), 546.9 (0.49)", "LAK, whole hole": "534.0 (1.07), 537.3 (0.68)"}, "edge_eV": {"r²SCAN, whole hole": 531.76, "r²SCAN, half a hole": 531.76, "LAK, whole hole": 531.69}, "mean_energy_eV": {"r²SCAN, whole hole": 538.52, "r²SCAN, half a hole": 538.66, "LAK, whole hole": 538.48}}, {"O": "atom 105", "neighbours_(and_how_many_O_each_metal_has)": "Ga at 1.82 Å (4 O), In at 2.11 Å (6 O), In at 2.34 Å (6 O)", "initial-state_shift_in_r²SCAN_eV": -0.23, "cross-section_in_Mb_at_every_0.5_eV_from_528_eV": {"r²SCAN, whole hole": "0.00 0.00 0.00 0.00 0.01 0.05 0.13 0.27 0.45 0.66 0.80 0.82 0.74 0.62 0.66 0.71 0.74 0.76 0.79 0.91 0.88 0.72 0.62 0.58 0.58 0.56 0.50 0.44 0.38 0.37 0.32 0.27 0.25 0.27 0.33 0.36 0.36 0.36 0.32 0.28 0.28"}, "peaks_in_eV_(and_Mb)": {"r²SCAN, whole hole": "533.3 (0.83), 537.7 (0.93), 545.5 (0.36)", "r²SCAN, half a hole": "533.4 (0.81), 537.8 (1.12), 546.1 (0.42)", "LAK, whole hole": "533.4 (0.78), 537.6 (0.86), 545.5 (0.36)"}, "edge_eV": {"r²SCAN, whole hole": 531.44, "r²SCAN, half a hole": 531.31, "LAK, whole hole": 531.36}, "mean_energy_eV": {"r²SCAN, whole hole": 538.29, "r²SCAN, half a hole": 538.52, "LAK, whole hole": 538.27}}, {"O": "atom 152", "neighbours_(and_how_many_O_each_metal_has)": "Zn at 2.08 Å (4 O), In at 2.09 Å (6 O), In at 2.11 Å (5 O), In at 2.21 Å (6 O)", "initial-state_shift_in_r²SCAN_eV": 0.14, "cross-section_in_Mb_at_every_0.5_eV_from_528_eV": {"r²SCAN, whole hole": "0.00 0.00 0.00 0.00 0.00 0.01 0.05 0.13 0.27 0.54 1.00 1.28 1.02 0.72 0.60 0.58 0.61 0.61 0.63 0.63 0.61 0.66 0.75 0.78 0.76 0.65 0.54 0.50 0.47 0.44 0.40 0.36 0.36 0.36 0.34 0.32 0.30 0.29 0.29 0.29 0.28"}, "peaks_in_eV_(and_Mb)": {"r²SCAN, whole hole": "533.5 (1.28), 539.4 (0.78)", "r²SCAN, half a hole": "533.6 (1.31), 536.8 (0.76), 539.6 (0.98)", "LAK, whole hole": "533.4 (1.25), 536.8 (0.62), 539.4 (0.74)"}, "edge_eV": {"r²SCAN, whole hole": 531.94, "r²SCAN, half a hole": 531.88, "LAK, whole hole": 531.89}, "mean_energy_eV": {"r²SCAN, whole hole": 538.43, "r²SCAN, half a hole": 538.63, "LAK, whole hole": 538.4}}, {"O": "atom 173", "neighbours_(and_how_many_O_each_metal_has)": "Ga at 1.89 Å (4 O), Zn at 2.08 Å (4 O), In at 2.14 Å (6 O), In at 2.40 Å (6 O)", "initial-state_shift_in_r²SCAN_eV": 0.9, "cross-section_in_Mb_at_every_0.5_eV_from_528_eV": {"r²SCAN, whole hole": "0.00 0.00 0.00 0.00 0.00 0.00 0.03 0.08 0.16 0.29 0.53 0.90 1.32 1.49 1.25 0.96 0.87 0.85 0.77 0.66 0.60 0.56 0.51 0.46 0.48 0.53 0.51 0.43 0.39 0.35 0.33 0.35 0.34 0.30 0.26 0.25 0.28 0.29 0.30 0.31 0.31"}, "peaks_in_eV_(and_Mb)": {"r²SCAN, whole hole": "534.4 (1.50), 540.6 (0.53)", "r²SCAN, half a hole": "534.5 (1.35), 540.4 (0.73)", "LAK, whole hole": "534.4 (1.48), 540.6 (0.50)"}, "edge_eV": {"r²SCAN, whole hole": 532.38, "r²SCAN, half a hole": 532.3, "LAK, whole hole": 532.37}, "mean_energy_eV": {"r²SCAN, whole hole": 538.14, "r²SCAN, half a hole": 538.37, "LAK, whole hole": 538.11}}, {"O": "atom 169", "neighbours_(and_how_many_O_each_metal_has)": "In at 2.05 Å (5 O), In at 2.11 Å (6 O), Zn at 2.16 Å (5 O), In at 2.19 Å (6 O)", "initial-state_shift_in_r²SCAN_eV": 0.16, "cross-section_in_Mb_at_every_0.5_eV_from_528_eV": {"r²SCAN, whole hole": "0.00 0.00 0.00 0.00 0.00 0.02 0.08 0.21 0.45 0.78 0.89 0.87 0.82 0.81 0.82 0.72 0.60 0.57 0.59 0.55 0.51 0.54 0.57 0.62 0.71 0.71 0.61 0.56 0.54 0.50 0.45 0.42 0.40 0.37 0.37 0.40 0.39 0.35 0.32 0.32 0.33"}, "peaks_in_eV_(and_Mb)": {"r²SCAN, whole hole": "533.0 (0.89), 540.2 (0.73), 545.6 (0.41)", "r²SCAN, half a hole": "533.4 (0.99), 540.0 (0.83), 545.4 (0.49)", "LAK, whole hole": "532.9 (0.85), 534.9 (0.81), 540.3 (0.69), 545.5 (0.40)"}, "edge_eV": {"r²SCAN, whole hole": 531.62, "r²SCAN, half a hole": 531.53, "LAK, whole hole": 531.54}, "mean_energy_eV": {"r²SCAN, whole hole": 538.6, "r²SCAN, half a hole": 538.76, "LAK, whole hole": 538.57}}, {"O": "atom 95", "neighbours_(and_how_many_O_each_metal_has)": "Ga at 1.88 Å (4 O), In at 2.22 Å (6 O), Zn at 2.28 Å (5 O), In at 2.35 Å (6 O)", "initial-state_shift_in_r²SCAN_eV": 0.09, "cross-section_in_Mb_at_every_0.5_eV_from_528_eV": {"r²SCAN, whole hole": "0.00 0.00 0.00 0.00 0.00 0.02 0.06 0.17 0.34 0.59 0.84 1.11 1.23 1.08 0.91 0.71 0.66 0.77 0.89 0.81 0.66 0.57 0.54 0.49 0.44 0.41 0.41 0.44 0.46 0.46 0.42 0.35 0.29 0.24 0.22 0.23 0.23 0.23 0.22 0.24 0.26"}, "peaks_in_eV_(and_Mb)": {"r²SCAN, whole hole": "533.9 (1.23), 537.0 (0.90), 542.3 (0.47)", "r²SCAN, half a hole": "534.2 (1.25), 537.0 (1.14), 542.0 (0.60)", "LAK, whole hole": "533.9 (1.20), 537.0 (0.85), 542.2 (0.47)"}, "edge_eV": {"r²SCAN, whole hole": 531.77, "r²SCAN, half a hole": 531.69, "LAK, whole hole": 531.73}, "mean_energy_eV": {"r²SCAN, whole hole": 537.84, "r²SCAN, half a hole": 538.09, "LAK, whole hole": 537.79}}, {"O": "atom 158", "neighbours_(and_how_many_O_each_metal_has)": "In at 2.16 Å (6 O), In at 2.17 Å (6 O), In at 2.25 Å (5 O), In at 2.45 Å (6 O)", "initial-state_shift_in_r²SCAN_eV": 0.08, "cross-section_in_Mb_at_every_0.5_eV_from_528_eV": {"r²SCAN, whole hole": "0.00 0.00 0.00 0.00 0.03 0.08 0.17 0.34 0.65 1.05 1.26 1.10 0.76 0.55 0.47 0.44 0.43 0.46 0.57 0.69 0.78 0.80 0.72 0.60 0.55 0.50 0.42 0.38 0.36 0.32 0.30 0.30 0.32 0.36 0.37 0.34 0.32 0.32 0.33 0.34 0.33"}, "peaks_in_eV_(and_Mb)": {"r²SCAN, whole hole": "533.0 (1.26), 538.3 (0.81), 544.8 (0.37)", "r²SCAN, half a hole": "533.1 (1.41), 538.4 (0.98), 544.4 (0.42)", "LAK, whole hole": "533.0 (1.23), 538.4 (0.75), 544.8 (0.37)"}, "edge_eV": {"r²SCAN, whole hole": 531.28, "r²SCAN, half a hole": 531.06, "LAK, whole hole": 531.23}, "mean_energy_eV": {"r²SCAN, whole hole": 538.02, "r²SCAN, half a hole": 538.06, "LAK, whole hole": 537.99}}], "mean_spectrum_of_those_atoms": {"cross-section_in_Mb_at_every_0.5_eV_from_528_eV": {"r²SCAN, whole hole": "0.00 0.00 0.00 0.00 0.01 0.03 0.08 0.19 0.37 0.61 0.84 0.98 0.97 0.88 0.79 0.69 0.65 0.67 0.71 0.73 0.71 0.68 0.63 0.59 0.57 0.55 0.50 0.45 0.42 0.40 0.36 0.34 0.32 0.32 0.32 0.32 0.32 0.32 0.31 0.31 0.31", "r²SCAN, half a hole": "0.00 0.00 0.00 0.01 0.02 0.06 0.12 0.22 0.37 0.56 0.80 0.99 1.01 0.96 0.87 0.80 0.78 0.80 0.84 0.88 0.89 0.85 0.78 0.76 0.75 0.71 0.65 0.59 0.55 0.49 0.45 0.42 0.39 0.38 0.38 0.37 0.37 0.36 0.35 0.34 0.35", "LAK, whole hole": "0.00 0.00 0.00 0.00 0.01 0.03 0.09 0.20 0.38 0.62 0.82 0.95 0.95 0.87 0.79 0.69 0.64 0.66 0.68 0.69 0.66 0.64 0.60 0.56 0.55 0.53 0.49 0.44 0.42 0.39 0.36 0.33 0.32 0.32 0.32 0.32 0.31 0.31 0.31 0.31 0.31"}, "peaks_in_eV_(and_Mb)": {"r²SCAN, whole hole": "533.7 (1.00), 537.4 (0.73)", "r²SCAN, half a hole": "533.8 (1.02), 537.8 (0.89)", "LAK, whole hole": "533.7 (0.97), 537.2 (0.69)"}, "edge_eV": {"r²SCAN, whole hole": 531.7, "r²SCAN, half a hole": 531.61, "LAK, whole hole": 531.65}, "mean_energy_eV": {"r²SCAN, whole hole": 538.29, "r²SCAN, half a hole": 538.49, "LAK, whole hole": 538.26}}, "run_times": ["r²SCAN ground state, with core levels and field gradients, in VASP (174 atoms): 561 s on 16 vCPUs (AMD EPYC).", "r²SCAN single point with a core hole, and its absorption at that density, in VASP, 8 runs (174 atoms): 1,458 to 3,044 s each on 16 vCPUs (AMD EPYC, Intel Xeon).", "r²SCAN single point with half a core hole, and its absorption at that density, in VASP, 8 runs (174 atoms): 1,600 to 3,217 s each on 16 vCPUs (AMD EPYC, Intel Xeon).", "LAK single point with a core hole, and its absorption at that density, in VASP, 8 runs (174 atoms): 1,501 to 2,845 s each on 16 vCPUs (AMD EPYC, Intel Xeon).", "LAK ground state, with core levels and field gradients, in VASP (174 atoms): 641 s on 16 vCPUs (Intel Xeon)."]}